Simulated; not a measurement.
{"formula": "MnTe2", "space_group": "Pa-3", "property": "relaxed structure and ground state", "method": {"name": "revPBE", "program": "dft", "in_general": "The crystal is relaxed with density functional theory in a plane-wave PAW code, using revPBE, a GGA functional, with spin. DFT starts from a learned potential's guess (PET-MAD or PET-OMat) where that lies near the starting structure, and from the starting structure too where the guess goes far. A few collinear magnetic orders are tried wherever a moment survives, and the relaxation keeps the starting symmetry unless such an order lowers it. All this is at 0 K, for perfectly ordered crystals, without zero-point energy, spin–orbit coupling, a Hubbard U or long-range dispersion forces.", "caveats": ["The ground state's runs didn't search the filling of the open d or f shell, so a state of lower energy, perhaps with a gap, may have been missed."]}, "values": {"volume_Å3_per_atom": 27.63, "density_g_per_cm3": 6.21, "formation_energy_eV_per_atom": -0.149, "band_gap_eV": 0.0, "magnetic_order": "antiferromagnetic", "net_spin_moment_μB_per_formula_unit": 0.0, "largest_atomic_spin_moment_μB": 4.11}, "structure": {"cell": {"a": 6.921}, "sites": [["Mn", "4a", 0, 0, 0], ["Te", "8c", 0.3811, 0.3811, 0.3811]], "relaxed_in": "revPBE", "starting_structure": "a measured one from the Crystallography Open Database", "before_relaxation": {"space_group": "Pa-3", "cell": {"a": 6.943}, "sites": [["Mn", "4a", 0, 0, 0], ["Te", "8c", 0.386, 0.386, 0.386]]}}, "measured": ["Measured at an unlisted temperature: a = 6.943 Å (Elliott, Journal of the American Chemical Society, 1937; COD 1011352). Cells that old were often given in kX units, and so may be 0.2% too short. The relaxed volume is 0.9% smaller. In the measured cell, the relaxed fractional coordinates put every atom within 0.06 Å of its measured place. One Te atom's nearest Te in the measured crystal lies at 2.74 Å, and in the relaxed one those two lie 2.85 Å apart. Either the calculation or the measurement may be at fault, since published coordinates are often much less sure than the cell."], "notes_on_the_results": {"notes": ["Relaxed MnTe₂: space group Pa-3, 12 atoms in the primitive cell, 27.63 Å³ per atom, 6.21 g/cm³", "Neighbours: Mn has 6 Te at 2.88 Å [MnTe₆ octahedron, angles 85 to 95°]. Te has 1 Te at 2.85 Å and 3 Mn at 2.88 Å.", "DFT ends in this structure both from the starting structure and from a learned potential's guess.", "Formation energy: −0.149 eV per atom, from α-Mn (space group I-43m, taken as ferrimagnetic, unlike the real metal) and trigonal Te (space group P3_121).", "Magnetism: antiferromagnetic, with no net moment. Spins are opposed in 2/3 of the Mn–Mn pairs at 4.89 Å and in none at 6.92 Å. The spins form alternating (100) layers, 3.5 Å apart. The moments within atomic spheres, whose radii are about 0.4 of each atom's shortest bond and so grow with it, are Mn ±4.11 μB.", "This is the lowest state found from 18 collinear starts. On one structure close to the final one, rougher runs with fewer k-points give the states these energies in meV per Mn, by the share of Mn–Mn pairs that are opposed: this order (2/3 at 4.89 Å and none at 6.92 Å), −141; 2/3 at 4.89 Å and 1/3 at 6.92 Å, −134; half at 4.89 Å and all at 6.92 Å, −95; 1/3 at 4.89 Å and 1/3 at 6.92 Å, −72; parallel, 0. With each relaxed and with the full k-points, this state lies 60 meV per Mn below parallel spins.", "This order strains the crystal by up to 0.4% and shifts atoms by up to 0.01 Å, which is averaged out in the structure above. Before that averaging, Mn has 6 Te (2 at 2.86, 2 at 2.88 and 2 at 2.90 Å).", "Band gap (revPBE): none, as the valence and conduction bands overlap, by at least 0.35 eV. The density of states at the Fermi level, averaged over about 0.1 eV, is 0.24 per eV per atom."]}, "run_times": {"this_calculation": ["revPBE single point, 21 runs (12 atoms): from 7 s (128 k-points, light settings) to 50 s (128 k-points, spin-polarised, light settings) on 4 vCPUs (AMD EPYC), summing to 6.7 min.", "revPBE single point, 23 runs (spin-polarised): from 6 s (24 atoms, 4×4×4 k-mesh, light settings) to 80 s (24 atoms, 216 k-points) on 16 vCPUs, summing to 6.9 min.", "revPBE relaxation, 9 runs (spin-polarised): from 7 s (12 atoms, 128 k-points, 4 steps) to 90 s (24 atoms, 64 k-points, 12 steps) on 16 vCPUs (AMD EPYC), summing to 3.9 min.", "revPBE relaxation (12 atoms, 54 k-points, spin-polarised, 4 steps): 38 s on 4 vCPUs (AMD EPYC).", "revPBE single point with band energies, 3 runs (12 atoms, 432 k-points, spin-polarised): from 26 s (bands at 36 k-points) to 36 s (bands at 226 k-points) on 16 vCPUs (AMD EPYC), summing to 88 s.", "Together these used 3.8 vCPU-hours."]}}